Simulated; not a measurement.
{"formula": "Pb2BiInS5", "space_group": "Cmc2_1", "property": "relaxed structure and formation energy", "method": {"name": "r²SCAN+rVV10", "program": "dft"}, "notes": ["A learned potential took the relaxation's first steps, and DFT finished it. No distortion of lower symmetry was looked for, except any that an order of spins or orbitals brings, so the crystal may be unstable against one.", "The values with spin–orbit coupling rest on a further run, with no atom moved. All the others leave it out. In our tests on four compounds of Pb, formation energies lay 0.12 eV per atom below measured enthalpies on average without the coupling, and 0.03 below with it.", "The hull is built from a list of measured and predicted phases of these elements, in the same method. Most of those were relaxed by a learned potential and then loosely by DFT, which in a few left the potential's cell as it was.", "Without spin–orbit coupling, which lowers free atoms of Tl, Pb, Bi and Po, the cohesive energy is too high.", "A label such as Pb1 counts that element's sites, in the structure's order.", "Our list of phases has no other structure of this formula, so none was compared.", "Without spin–orbit coupling, the gap in r²SCAN+rVV10 of a compound of Pb, Bi or Po can be far wider than the real one, as it is in PbTe and Bi₂Te₃.", "With spin–orbit coupling a gap in r²SCAN+rVV10 is usually too narrow, so it needn't be nearer the real one than the gap without."], "structure": {"cell": {"a": 4.024, "b": 17.675, "c": 12.509}, "sites": [["Pb", "4a", 0, 0.1172, 0], ["Pb", "4a", 0, 0.1274, 0.3648], ["Bi", "4a", 0, 0.2132, 0.6541], ["In", "4a", 0, 0.4518, 0.2351], ["S", "4a", 0, 0.0433, 0.6199], ["S", "4a", 0, 0.2836, 1.0016], ["S", "4a", 0, 0.3184, 0.3112], ["S", "4a", 0, 0.3638, 0.6645], ["S", "4a", 0, 0.4841, 0.9055]], "relaxed_in": "r²SCAN+rVV10", "before_relaxation": {"source": "a calculated one from the Alexandria database", "space_group": "Cmc2_1", "cell": {"a": 4.055, "b": 17.91, "c": 12.817}, "sites": [["Pb", "4a", 0, 0.1209, 0], ["Pb", "4a", 0, 0.1283, 0.3581], ["Bi", "4a", 0, 0.2095, 0.6468], ["In", "4a", 0, 0.4528, 0.2324], ["S", "4a", 0, 0.0417, 0.6176], ["S", "4a", 0, 0.2847, 0.9948], ["S", "4a", 0, 0.3183, 0.3002], ["S", "4a", 0, 0.3604, 0.6577], ["S", "4a", 0, 0.4819, 0.8989]]}}, "values": {"formation_energy_eV_per_atom": -0.632, "energy_above_hull_meV_per_atom": 18, "cohesive_energy_eV_per_atom": 3.61, "band_gap_eV": 1.6, "gap_is_direct": false, "least_direct_gap_eV": 1.89, "density_g_per_cm3": 6.71, "volume_Å3_per_atom": 24.71, "magnetic_order": "none", "formation_energy_with_spin_orbit_eV_per_atom": -0.54, "band_gap_with_spin_orbit_eV": 1.01, "least_direct_gap_with_spin_orbit_eV": 1.28, "dimensions_of_bonding": 3, "is_polar": true, "nearest_neighbours_Å": {"In–S": 2.41, "Bi–S": 2.67, "Pb–S": 2.86}, "neighbours": {"Pb1": "8 S at 2.90 to 3.31 Å", "Pb2": "6 S (2 at 2.86, 2 at 3.07 and 2 at 3.22 Å) [2 more S at 3.44 to 3.52 Å]", "Bi": "6 S at 2.67 to 3.03 Å [BiS₆ octahedron, uneven bonds, angles 84 to 99°]", "In": "4 S (1 at 2.41, 2 at 2.48 and 1 at 2.54 Å) [InS₄, with angles of 96, 104, 109 and 120°]", "S1": "2 In at 2.48 Å (109° apart), 1 Bi at 3.03 Å and 1 Pb at 3.21 Å", "S2": "2 Bi at 2.77 Å and 3 Pb (1 at 2.94 and 2 at 3.07 Å)", "S3": "1 In at 2.54 Å, 2 Bi at 2.87 Å and 2 Pb at 3.31 Å", "S4": "1 Bi at 2.67 Å and 4 Pb (2 at 2.90 and 2 at 3.22 Å)", "S5": "1 In at 2.41 Å and 4 Pb (2 at 2.86 and 2 at 3.31 Å)"}, "shortest_distances_of_other_pairs_Å": {"Bi–In": 3.69, "Pb–Bi": 3.92}, "lowest_mixture_of_other_formulas": [{"formula": "PbBi2S4", "space_group": "Pnma", "share_of_atoms": 0.389, "formation_energy_eV_per_atom": -0.519, "structure_is_from": "the Materials Project"}, {"formula": "PbIn2S4", "space_group": "Pnma", "share_of_atoms": 0.389, "formation_energy_eV_per_atom": -0.769, "structure_is_from": "the Materials Project"}, {"formula": "PbS", "space_group": "Fm-3m", "share_of_atoms": 0.222, "formation_energy_eV_per_atom": -0.671, "structure_is_from": "the Materials Project"}], "energy_above_that_mixture_meV_per_atom": 18}, "notes_on_the_results": {"notes": ["Through its 8 S, Pb1 shares faces with 2 Pb, edges with 2 Pb, 3 Bi and 2 In, and corners with 6 Pb, 3 Bi and 2 In. Through its 6 S, Pb2 shares faces with 2 Pb, edges with 2 Pb and 1 Bi, and corners with 6 Pb (Pb–S–Pb 121 to 169°), 4 Bi and 2 In. Through its 6 S, Bi shares edges with 4 Pb, 2 Bi and 2 In, and corners with 7 Pb. Through its 4 S, In shares edges with 2 Pb and 2 Bi, and corners with 4 Pb and 2 In (In–S–In 109°).", "The formation energy is relative to fcc Pb, rhombohedral Bi, fcc In and orthorhombic S₈.", "No moments survive from a start with parallel spins.", "The band gap is indirect, from a point near k = (0.28, 0.97, 0) to Γ. The least direct gap lies at a point near k = (0.45, 0, 0). Here k is in the reciprocal axes of the conventional cell."], "on_the_method": {"known_error": "On compounds with a large volume per atom in our tests, it missed measured formation enthalpies by 0.06 eV per atom and volumes by 1.7% on average. Its competing phases and elements may have used any of our builds. Put on one zero, their energies agreed within 0.13 meV per atom in nine of ten, but about one magnetic run in fifty ended in another state."}}, "run_times": {"relaxation_and_ground_state": ["The learned potential PET-MAD, first guess at the structure, which DFT may not use (18 atoms): 10 s on 4 vCPUs (AMD EPYC).", "r²SCAN+rVV10 single point, 2 runs (18 atoms, 20 k-points): 43 s (spin-polarised) and 47 s on 4 vCPUs (Intel Xeon).", "r²SCAN+rVV10 relaxation, 2 runs (18 atoms): 25 s (20 k-points, 11 steps) and 30 s (120 k-points, 4 steps) on 16 vCPUs (Intel Xeon).", "r²SCAN+rVV10 single point with band energies, 3 runs (18 atoms, 24 k-points): from 18 s (bands at 30 k-points) to 31 s (bands at 49 k-points) on 16 vCPUs (Intel Xeon), summing to 77 s.", "r²SCAN+rVV10+SOC single point with band energies, 2 runs (18 atoms, 20 k-points): 41 s (bands at 13 k-points) and 44 s (with a search for the band edges over many further k-points) on 16 vCPUs (Intel Xeon).", "Together these used 65 vCPU-minutes."]}}